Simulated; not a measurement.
{"formula": "SiAsS", "space_group": "P-1", "property": "band gap under pressure", "method": {"name": "r²SCAN+rVV10, from cells of slightly less and more volume with the shape and atoms relaxed, at 0 K", "program": "dft", "known_error": "In our tests of r²SCAN on nine mostly stiff crystals without moments, the gap's dE/d ln V was on average 1.0 eV from the measured one and its dE/dP 7 meV per GPa, though a soft crystal's error per GPa can be many times that."}, "notes": ["Its molecules, chains or layers are only weakly bound to one another, so the modulus, and any slope per GPa, is rough.", "The remaining notes are on the crystal's structure and ground state.", "The gap in r²SCAN+rVV10 is typically 20 to 30% too narrow, by our tests."], "caution": "Some of these results are doubtful; see the notes after them.", "values": {"gap_slope_with_pressure_meV_per_GPa": 8.0, "gap_slope_with_log_volume_eV": -0.15, "least_direct_gap_slope_with_log_volume_eV": 0.99, "hydrostatic_bulk_modulus_GPa": 18.5}, "structure": {"cell": {"a": 4.395, "b": 5.847, "c": 6.075, "alpha": 66.33, "beta": 78.28, "gamma": 89.91}, "sites": [["Si", "2i", 0.0006, 0.2602, 0.4987], ["As", "2i", 0.4016, 0.0789, 0.3075], ["S", "2i", 0.1311, 0.3933, 0.7529]], "relaxed_in": "r²SCAN+rVV10", "starting_structure": "a calculated one from the Alexandria database"}, "ground_state": {"method": "r²SCAN+rVV10", "program": "dft", "energy_above_hull_meV_per_atom": 67, "band_gap_eV": 1.48, "magnetic_order": "none"}, "notes_on_the_results": {"notes": ["With 2% less and more volume (steps of 0.02 in ln V), and the shape and atoms relaxed, the pressure changes by +0.40 and −0.34 GPa, which is a bulk modulus of 18.5 GPa. Each 1% of volume changes a by 0.27%, b by 0.07% and c by 0.61%, and the angles too.", "The r²SCAN+rVV10 gap changes by +2 meV when squeezed and by −4 meV when stretched, so dE/d ln V is −0.15 eV and dE/dP is 8.0 meV per GPa.", "The least direct gap changes by −21 meV when squeezed and by +19 meV when stretched, so its dE/d ln V is 0.99 eV and its dE/dP is −53.8 meV per GPa.", "A slope of under 1 eV in the volume is within the method's error, so even its sign is unsure."]}, "run_times": {"this_property": ["r²SCAN+rVV10 relaxation in a fixed cell, 11 runs (6 atoms, 300 k-points): from 6 s (1 step) to 22 s (6 steps) on 16 vCPUs (AMD EPYC), summing to 2.6 min.", "r²SCAN+rVV10 single point with band energies, 3 runs (6 atoms, 80 k-points, bands at 120 k-points): 10 to 14 s each on 4 vCPUs (AMD EPYC), summing to 36 s.", "Together these used 44 vCPU-minutes."]}}